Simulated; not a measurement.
{"property": "adsorption energy", "adsorbate": "CH3F", "adsorbate_name": "fluoromethane", "adsorbate_formula": "CH3F", "surface": "Ru(0001), with a quarter layer of O in hcp hollows (2×2)", "series": ["Adsorption of the fluoromethanes on Ru(0001), with a quarter layer of O in hcp hollows (2×2), changing the number of F", "Adsorption of compounds of C on Ru(0001), with a quarter layer of O in hcp hollows (2×2), changing the ligands", "Adsorption of CH3F on the metals, nitrides and oxides that meet in selective deposition, changing the surface", "Adsorption of CH3F on Ru(0001), changing how the surface is ended"], "definition": "The energy of the slab with one adsorbate, less those of the relaxed clean slab and the free adsorbate, so that a negative one means binding. It has no zero-point, thermal or spin–orbit term.", "method": "Plane-wave PAW DFT, with a dipole correction and Gaussian smearing of 0.2 eV, extrapolated to none. r²SCAN+rVV10 relaxed the slabs at a cutoff of 570 eV with a shifted 2×2 mesh, and their energies are single points with a shifted 3×3 mesh. rev-vdW-DF2, vdW-DF2 and RPBE each relaxed the lowest structure and its references again, with no search of its own (so a looser form may be lower in it) and with the slab scaled to its own lattice, at 510 eV (570 for vdW-DF2). The free adsorbate is in a box, at Γ with 0.01 eV of smearing. The DFT code's cutoffs are the middle of a smooth edge, and its single points have its search for lower electronic states. The slab's runs have no spin.", "slab": "The slab was cut from the bulk crystal, with 4 atomic layers. The lowest 2 are held at the bulk's places. Its cell has 64 Ru and 4 O, and one adsorbate on one side, which is 0.99 per nm².", "search": "The learned potential PET-MAD with D3 and another learned potential proposed poses from 208 starts and 48 further moves. DFT took a few steps in 10 trials, and went on to relax 5. The search was for the whole molecule, and didn't look for its reactions, whose products may lie much lower. Starts were put in contact, so a barrier may lie between the gas and a structure here.", "known_errors": "This sort of face wasn't checked against measurements. On others r²SCAN+rVV10 mostly bound small adsorbates too strongly, with mean errors of 23% for atoms, radicals and CO on bare metals, 31% for other molecules there and 41% on bare conducting compounds. Against the RPA on its own structures, on Cu, Ru, Mo and TiN, r²SCAN+rVV10 bound molecules more strongly by 0.42 eV on average (44%, in 38 cases), and atoms and radicals by 0.45 eV (12%, in 17). rev-vdW-DF2 did so by 21% and 13%. In 70 random cases, two searches that were at least as thorough as this one differed by over 0.05 eV in five (by up to 1.2 eV, or about 50%), and in a sixth only one of them found a minimum with the molecule whole. So a lower structure is missed in a few per cent or more. In 25 cases, 1.3 to 2 times the area moved the energy by 0.02 eV on average (1%), and 0.19 at most. On ten metallic faces two more held layers moved CO's and O's energies by 0.06 eV on average (2%), and by 0.13 at most.", "adsorption_energy_eV": {"r²SCAN+rVV10": -0.62, "rev-vdW-DF2": -0.46, "vdW-DF2": -0.44, "RPBE": -0.06}, "agreement": "The 4 functionals agree on the sign. They span 0.56 eV, or 90% of r²SCAN+rVV10's value.", "in_r²SCAN+rVV10": {"geometry": {"about": "A bond here is a distance within 0.4 Å of the sum of two covalent radii, or 0.3 Å with H.", "binding": "Its F is bonded to 1 Ru of the surface.", "bonds_to_the_surface": {"adsorbate F (which had bonds to 1 C) to surface Ru": {"ang": [2.33], "bond_index_ICOBI": [0.11]}}, "height_of_its_lowest_F_over_the_outermost_O_ang": 1.12, "its_most_changed_bonds_free_and_adsorbed_ang": {"C–F": [[1.386, 1.424]], "C–H": [[1.091, 1.087], [1.09, 1.088], [1.09, 1.088]]}, "largest_move_in_the_slab_but_for_H_ang": {"Ru": 0.03}, "shortest_distance_to_its_periodic_images_ang": 8.93}, "parts_of_the_energy_eV": {"straining_the_slab": 0.01, "straining_the_adsorbate": 0.02, "joining_the_two_in_those_shapes": -0.65}, "rVV10's_term_within_the_whole_eV": -0.22, "bader_charges_e": {"net_on_the_adsorbate's_atoms": 0.01, "at_its_closest_bonds_before_and_after": {"adsorbate F (which had bonds to 1 C)": [-0.67, -0.67], "surface Ru": [-0.01, 0.11]}}, "dipole_of_the_free_adsorbate_debye": 1.76, "work_function_clean_and_covered_eV": [5.29, 4.55], "d_band_centre_of_the_clean_site_from_the_fermi_level_eV": {"Ru": -1.64}, "vibrations": {"about": "Harmonic and unscaled. The slab is fixed but for atoms bonded to the adsorbate (unless 6.5 or more times as heavy as their partner), so some modes are partly the slab's. The zero-point change is with all of it fixed. The adsorbed list has only modes with over 12% of their kinetic energy on the adsorbate. Modes against the surface are rough, and those under 100 cm⁻¹ aren't listed.", "free_per_cm": [3110, 3108, 3020, 1490, 1489, 1478, 1195, 1195, 1053], "adsorbed_per_cm": [3159, 3156, 3044, 1474, 1474, 1457, 1181, 1178, 937, 226, 177, 141, 135], "change_of_zero_point_energy_on_adsorption_eV": 0.04}, "other_relaxed_structures": [{"binding": "Its H is near enough to the surface's Ru for a long or partial bond.", "closest_bonds": ["adsorbate H (which had bonds to 1 C) to surface Ru, 2.15 Å"], "energy_from_the_same_zero_eV": -0.37}], "structure": {"about": "In Å, from the slab's nearest atom, with z along the outward normal.", "cell_ang": [[10.788, 0.0, 0.0], [-5.394, 9.343, 0.0], [0.0, 0.0, 24.0]], "adsorbate": ["C 0.01 -0.93 3.26", "H 0.00 -0.47 4.24", "H 0.93 -1.49 3.08", "H -0.87 -1.53 3.08", "F -0.01 0.15 2.33"], "nearest_atoms_of_the_slab": ["Ru 0.00 0.00 0.00", "O 2.69 -1.56 1.21", "O -2.68 -1.56 1.21", "Ru -1.27 -2.39 0.06", "O 0.01 3.10 1.20", "Ru 1.28 -2.39 0.06", "Ru -1.43 2.30 0.06", "Ru 1.44 2.29 0.07", "Ru -2.71 0.09 0.06", "Ru 2.71 0.09 0.06"]}}, "as_the_other_functionals_relaxed_it": {"rev-vdW-DF2": {"lattice_longer_by_percent": 0.5, "bond_from_its_F_to_Ru_ang": 2.39}, "vdW-DF2": {"lattice_longer_by_percent": 3.6, "binding": "Its F is near enough to the surface's Ru for a long or partial bond.", "distance_from_its_F_to_Ru_ang": 2.5}, "RPBE": {"lattice_longer_by_percent": 1.4, "binding": "No atom of it is within bonding distance of the surface, and it has no ordinary hydrogen bond.", "distance_from_its_F_to_Ru_ang": 3.26}}, "orbital_levels_from_the_vacuum_eV": {"about": "An empty level within 1.2 eV of the vacuum is left out.", "r²SCAN+rVV10": {"free_adsorbate": {"highest_filled": -8.42}}}, "runs_below": "They are those on the slab with its adsorbate, and any that ran out of memory. The references' had like inputs, and are left out with their warnings. The first steps were stopped after six on purpose, which the DFT code can call a failure.", "run_times": ["relaxations with a learned potential, and not DFT (73 atoms): 20 s on one shared H100.", "search for poses with the learned potential PET-MAD-S 1.6.0 and D3 (73 atoms): 1,019 s on 16 vCPUs (AMD EPYC).", "r²SCAN+rVV10 first steps from several poses in the DFT code, 3 runs (73 atoms): 336 to 934 s each on 8 vCPUs (AMD EPYC, Intel Xeon).", "r²SCAN+rVV10 relaxation, 4 runs (73 atoms): 138 to 1,072 s each on 8 vCPUs (AMD EPYC, Intel Xeon).", "r²SCAN+rVV10 forces at displaced structures, for vibrations, in the DFT code (73 atoms): 2,177 s on 8 vCPUs (AMD EPYC).", "r²SCAN+rVV10 single point, 2 runs (73 atoms): 1,098 to 1,723 s each on 8 vCPUs (Intel Xeon).", "rev-vdW-DF2 relaxation (73 atoms): 270 s on 8 vCPUs (Intel Xeon).", "rev-vdW-DF2 single point (73 atoms): 197 s on 8 vCPUs (Intel Xeon).", "vdW-DF2 relaxation (73 atoms): 341 s on 8 vCPUs (AMD EPYC).", "vdW-DF2 single point (73 atoms): 187 s on 8 vCPUs (AMD EPYC).", "RPBE relaxation (73 atoms): 479 s on 8 vCPUs (Intel Xeon).", "RPBE single point (73 atoms): 122 s on 8 vCPUs (Intel Xeon)."]}